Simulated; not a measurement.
{"formula": "K3NbTe2S2", "space_group": "Fmm2", "property": "effective masses", "method": {"name": "r²SCAN+rVV10 without spin–orbit coupling or phonons, as the bare bands' conductivity masses, averaged over each edge's carriers at 300 K", "program": "The DFT code and BoltzTraP2 26.3.1", "known_error": "In our tests against HSE06 with spin–orbit coupling, r²SCAN's mean masses were 8% off for the electrons of 12 semiconductors and 13% off for the holes of nine, which were mostly too light."}, "notes": ["A carrier's mass is the harmonic mean over directions.", "The distance to the next band is the least at one k-point, among the states within 0.1 eV of the edge.", "Spin–orbit coupling on its heavy atoms can change the masses markedly.", "Coordinates of k are in the reciprocal axes of the conventional cell.", "The remaining notes are on the crystal's structure and ground state.", "The gap in r²SCAN+rVV10 is typically 20 to 30% too narrow, by our tests."], "values": {"electron_mass_mₑ": 1.2, "electron_masses_by_direction_mₑ": {"along b": 0.66, "along a": 1.6, "along c": 2.3}, "electron_density_of_states_mass_mₑ": 1.3, "effective_density_of_conduction_states_at_300_K_per_cm3": 3.8e+19, "conduction_bottom_at": "zone-boundary point k = (0, 0, 1)", "distance_to_the_next_conduction_band_eV": 0.15, "hole_mass_mₑ": 0.88, "hole_masses_by_direction_mₑ": {"along b": 0.51, "along c": 0.77, "along a": 6.5}, "hole_density_of_states_mass_mₑ": 1.2, "effective_density_of_valence_states_at_300_K_per_cm3": 3.5e+19, "valence_top_at": "zone-boundary point k = (0, 0, 1)", "distance_to_the_next_valence_band_eV": 0.33}, "structure": {"cell": {"a": 10.704, "b": 12.01, "c": 8.45}, "sites": [["K", "4a", 0, 0, 0], ["K", "8b", 0.25, 0.25, 0.1053], ["Nb", "4a", 0, 0, 0.5282], ["Te", "8c", 0, 0.1841, 0.3524], ["S", "8d", 0.171, 0, 0.6828]], "relaxed_in": "r²SCAN+rVV10", "starting_structure": "a calculated one, made by putting other elements into a structure from the Materials Project or the Crystallography Open Database and relaxing it with the learned potential PET-OMat"}, "ground_state": {"method": "r²SCAN+rVV10", "program": "dft", "energy_above_hull_meV_per_atom": 55, "magnetic_order": "none"}, "run_times": {"this_property": ["r²SCAN+rVV10 single point with band energies, 2 runs (8 atoms, 45 k-points): 15 s (bands at 14 k-points) and 19 s (bands at 42 k-points) on 4 vCPUs (Intel Xeon).", "r²SCAN+rVV10 single point with band energies, 4 runs (8 atoms, 45 k-points): from 13 s (bands at 136 k-points) to 27 s (bands at 252 k-points) on 16 vCPUs (Intel Xeon), summing to 82 s.", "BoltzTraP2, band interpolation and Boltzmann transport (8 atoms, 4 bands, 416 irreducible k-points): 11 s on 4 vCPUs (AMD EPYC).", "Together these used 25 vCPU-minutes."]}}